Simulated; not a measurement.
{"series": "Guests making the same hops into vacancies of amorphous Ti₃₈B₂₅N₃₇, in which only the guest changes", "guest": "Hf", "host": "amorphous Ti₃₈B₂₅N₃₇", "what": "One Hf atom on a site of Ti, hopping into a vacancy of that site's element beside it. A real glass needn't diffuse by vacancies, which can close up, above all when it's warm.", "method": "Plane-wave PAW DFT in our DFT code, in neutral cells at the host's own lattice, with a Gaussian smearing of 0.1 eV and no vibrational terms. r²SCAN relaxed the atoms to about 0.025 eV/Å, and ran climbing-image elastic bands to 0.06, at the one k-point (¼, ¼, ¼) and without the program's default test that a top has only one unstable direction. Its energies are single points with a search for lower electronic states, on a shifted 2×2×2 mesh, with a smooth cutoff centred on 510 eV, and are extrapolated to no smearing. PBEsol and RPBE have the same structures, scaled to the host's volume in that functional, with no relaxation or search of their own, so a very low barrier can come out negative. They start from r²SCAN's state, or for a foreign guest from V to Ni afresh, with a moment on it.", "search": "The learned potential PET-MAD-S 1.6 tried 24 random vacancies, each with up to three of its nearest like atoms. 24 stayed open at both ends of a hop with a barrier, and each took its easiest such hop. r²SCAN ran 12 of them for the host's own atom, and these are among those that it confirmed. So they aren't a fair sample of all its sites, and probably favour that atom over a guest. A guest starts from that atom's band. The potential also relaxed three bowed paths for it, and r²SCAN ran the lowest that went another way, if that was about as low. Other neighbours' hops, and the vacancy's way back round the guest, weren't tried.", "definitions": "The substitution energy is that of exchanging a host atom for the guest, with both elements as reservoirs. It and the binding count from any lower state to which the host relaxed once its atom was put back (host_settled_by_eV). A vacancy's formation energy is against its own element too. The binding is positive where the guest makes the vacancy cheaper to form. The barrier is the path's top over its start. The activation over the host's own atom is the guest's barrier, less that atom's on the same hop and less the binding. An element's reference is its crystal, relaxed in each functional: hexagonal close-packed Hf; hexagonal close-packed Ti. A rate is (kT/h) exp(−barrier/kT), with that prefactor assumed, for a guest that is already at the start. It ignores the hop back, and so is no rate of diffusion. Neighbours lie within 0.45 Å of the sum of the two covalent radii. Charges and volumes are Bader's, and are null where the program warned of unstable basins at or beside the guest, and for Be, whose charges proved erratic. Moments are Hirshfeld's, and in a host that is otherwise no magnet a small one on the cell alone may be an artefact. atoms_near lists those within 3.6 Å of the guest, by their x, y and z from it in Å. band is at the one k-point, and gives each image's distance of the guest from its start in Å, and its energy in eV. Of the other bands, an unfinished one was usually stopped as too high, so its top is no saddle, and one to no well ends under 0.05 eV below its top. band's_warnings are the program's own codes. estimated_change_at_a_relaxed_volume_eV comes from the pressures and the bulk modulus, and isn't included in any value.", "lab_check": "This sort of host hasn't been checked. In metallic glasses, changes between guests in the main method's mean activation over the host's own atom missed those in measured activation energies of diffusion by 105% of their size.", "known_errors": "Sites differ, and one guest's barriers in one host scatter by a median 60% of their mean. A missed path leaves a barrier too high. Twice as many bowed paths from another seed moved 48 barriers by a mean of 0.000 eV (0.0% of their mean size). Going from the one k-point to the mesh moved 1309 barriers of voids and vacancies by a mean of 0.05 eV (5% of their mean size), and a 3×3×3 mesh then moved 16 voids' barriers by a mean of 0.02 eV (1% of their mean size). VASP's r²SCAN, on the same structures, differed from 23 barriers by a mean of 0.005 eV (0.5% of their mean size). The test of a top's order left 13 voids' barriers unchanged, 12 of them in metallic glasses. Three more, in trial cells of nitrides, gave no comparison, as the repeat found a lower start. No larger cell was tried.", "the_host": {"cells": "3 periodic cells with no surface, chosen from four or five for a low energy and no strong Bragg peak, though so small a cell can be partly ordered or demixed. Learned potentials quenched them from the melt (NEP89, under 1 GPa, at about 7 and 8 K/ps; PET-MAD-S 1.6 at about 300 K/ps), with springs to keep hot anions from pairing. The learned PET-MAD-S 1.6 annealed each briefly and kept whichever of 400 or more local disturbances, swaps of unlike atoms among them, lowered it, and r²SCAN relaxed it to about zero stress. Such a glass can still settle further, and a deposited film can be more porous, less pure or crystalline.", "atoms_in_a_cell": {"B": 30, "N": 45, "Ti": 45}, "in_r²SCAN_without_spin": {"density_g_cm3": 4.27, "one_cell's_rough_bulk_modulus_GPa": 180, "states_at_the_Fermi_level_per_eV_and_atom": 0.31, "mean_Bader_charges_e": {"B": 0.27, "N": -1.88, "Ti": 1.7}}}, "over_the_hops": {"on_Ti_sites": {"substitution_energy_eV": {"count": 4, "mean": {"r²SCAN": 0.33, "PBEsol": 0.33, "RPBE": 0.33}, "r²SCAN's_range": [0.0, 0.8], "r²SCAN's_standard_error": 0.17, "methods'_agreement_beyond_0.05_eV": {"on_each_member's_sign": {"agree": 3, "disagree": 0, "too_close_to_tell": 1}, "on_each_pair's_order": {"agree": 5, "disagree": 0, "too_close_to_tell": 1}}}, "binding_to_the_vacancy_eV": {"count": 4, "mean": {"r²SCAN": 0.35, "PBEsol": 0.35, "RPBE": 0.31}, "r²SCAN's_range": [0.28, 0.42], "r²SCAN's_standard_error": 0.03, "methods'_agreement_beyond_0.05_eV": {"on_each_member's_sign": {"agree": 4, "disagree": 0}, "on_each_pair's_order": {"agree": 4, "disagree": 0, "too_close_to_tell": 2}}}, "barrier_eV": {"count": 4, "mean": {"r²SCAN": 1.07, "PBEsol": 1.11, "RPBE": 1.06}, "r²SCAN's_range": [0.41, 2.14], "r²SCAN's_standard_error": 0.41, "methods'_agreement_beyond_0.05_eV": {"on_each_member's_sign": {"agree": 4, "disagree": 0}, "on_each_pair's_order": {"agree": 5, "disagree": 1}}}, "activation_over_the_host's_own_atom_eV": {"count": 4, "mean": {"r²SCAN": -0.48, "PBEsol": -0.49, "RPBE": -0.41}, "r²SCAN's_range": [-0.93, 0.14], "r²SCAN's_standard_error": 0.22, "methods'_agreement_beyond_0.05_eV": {"on_each_member's_sign": {"agree": 4, "disagree": 0}, "on_each_pair's_order": {"agree": 6, "disagree": 0}}}}}, "hops": [{"hop": 1, "cell": 1, "between_sites_of": "Ti", "barrier_eV": {"r²SCAN": 1.26, "PBEsol": 1.21, "RPBE": 1.21}, "end_over_start_eV": {"r²SCAN": -0.2, "PBEsol": -0.25, "RPBE": -0.08}, "substitution_energy_eV": {"r²SCAN": 0.28, "PBEsol": 0.31, "RPBE": 0.28}, "binding_to_the_vacancy_eV": {"r²SCAN": 0.3, "PBEsol": 0.29, "RPBE": 0.27}, "activation_over_the_host's_own_atom_eV": {"r²SCAN": -0.63, "PBEsol": -0.64, "RPBE": -0.56}, "barrier_of_the_host's_own_atom_eV": {"r²SCAN": 1.59, "PBEsol": 1.57, "RPBE": 1.51}, "vacancy's_formation_energy_with_no_guest_eV": {"PBEsol": 3.95, "RPBE": 3.15}, "log10_of_the_hop's_rate_per_s": {"100 °C": {"r²SCAN": -4.1, "PBEsol": -3.5, "RPBE": -3.5, "spread": 0.6}, "400 °C": {"r²SCAN": 3.7, "PBEsol": 4.1, "RPBE": 4.1, "spread": 0.4}}, "in_r²SCAN": {"with_no_vacancy": {"distance_from_the_site_Å": 0.0, "neighbours": {"B": {"count": 2, "shortest_Å": 2.42, "mean_Å": 2.43}, "N": {"count": 4, "shortest_Å": 2.08, "mean_Å": 2.22}, "Ti": {"count": 10, "shortest_Å": 2.83, "mean_Å": 3.17}}, "charge_e": 1.78, "volume_Å³": 12.9, "moment_μB": 0.0}, "at_the_start": {"neighbours": {"B": {"count": 2, "shortest_Å": 2.41, "mean_Å": 2.41}, "N": {"count": 4, "shortest_Å": 2.11, "mean_Å": 2.2}, "Ti": {"count": 7, "shortest_Å": 2.73, "mean_Å": 3.05}}, "charge_e": 1.94, "volume_Å³": 12.6, "moment_μB": 0.0, "atoms_near": "N -1.39 1.15 1.09; N -1.14 -1.63 0.90; N -0.75 1.63 -1.30; N 1.74 1.41 0.44; B 0.11 -1.05 -2.16; B 2.23 0.10 0.92; Ti 0.17 2.72 0.15; Ti -0.69 -2.77 -0.70; Ti -2.60 -0.40 1.40; Ti -1.81 0.31 -2.38; Ti 2.19 -1.85 -1.06; Ti 1.62 -1.54 2.41; Ti -2.52 2.23 -0.25"}, "at_the_top": {"neighbours": {"B": {"count": 3, "shortest_Å": 2.24, "mean_Å": 2.56}, "N": {"count": 4, "shortest_Å": 2.08, "mean_Å": 2.3}, "Ti": {"count": 9, "shortest_Å": 2.84, "mean_Å": 3.34}}, "charge_e": 2.08, "volume_Å³": 13.1, "moment_μB": 0.0, "atoms_near": "N -1.47 1.17 -0.89; N 1.31 0.92 1.54; B -0.59 -1.76 -1.26; N 2.05 -0.95 -0.89; N -1.61 0.64 1.76; B 1.65 -0.41 1.97; B -0.60 -0.71 -2.69; Ti -0.17 2.33 1.62; N 0.31 0.39 -2.92; Ti -2.56 -0.47 -1.58; Ti 1.63 -2.60 -0.03; Ti -2.80 1.72 0.49; N 2.44 1.76 -1.50; Ti 1.45 -1.50 -2.72; Ti -1.24 -3.24 0.39; Ti 2.61 2.32 0.41; B 0.17 -3.18 -1.58; N -2.00 -2.30 1.86"}, "moving_most_across_the_top": "the guest", "at_the_end": {"neighbours": {"B": {"count": 3, "shortest_Å": 2.37, "mean_Å": 2.62}, "N": {"count": 5, "shortest_Å": 2.1, "mean_Å": 2.2}, "Ti": {"count": 8, "shortest_Å": 2.93, "mean_Å": 3.1}}, "charge_e": 2.2, "volume_Å³": 11.2, "moment_μB": 0.0, "cell's_moment_μB": 0.4}, "jump_Å": 2.41, "neighbours_left_behind": 6, "other_atoms_that_moved_over_1_Å": [], "band": [[0.0, 0.0], [0.2, 0.1], [0.3, 0.3], [0.8, 1.0], [1.3, 1.34], [1.9, 0.76], [2.3, 0.02], [2.4, -0.11]], "moved_with_spin": false, "rise_in_the_cell's_pressure_from_start_to_top_GPa": 0.15, "estimated_change_at_a_relaxed_volume_eV": {"barrier": -0.01}}}, {"hop": 2, "cell": 2, "between_sites_of": "Ti", "barrier_eV": {"r²SCAN": 2.14, "PBEsol": 2.31, "RPBE": 2.09}, "end_over_start_eV": {"r²SCAN": -0.38, "PBEsol": -0.17, "RPBE": -0.15}, "substitution_energy_eV": {"r²SCAN": 0.0, "PBEsol": -0.01, "RPBE": 0.03}, "binding_to_the_vacancy_eV": {"r²SCAN": 0.42, "PBEsol": 0.44, "RPBE": 0.39}, "activation_over_the_host's_own_atom_eV": {"r²SCAN": 0.14, "PBEsol": 0.08, "RPBE": 0.18}, "barrier_of_the_host's_own_atom_eV": {"r²SCAN": 1.58, "PBEsol": 1.79, "RPBE": 1.52}, "vacancy's_formation_energy_with_no_guest_eV": {"r²SCAN": 2.52, "PBEsol": 2.88, "RPBE": 2.03}, "log10_of_the_hop's_rate_per_s": {"100 °C": {"r²SCAN": -16.0, "PBEsol": -18.4, "RPBE": -15.4, "spread": 3.0}, "400 °C": {"r²SCAN": -2.9, "PBEsol": -4.2, "RPBE": -2.5, "spread": 1.7}}, "in_r²SCAN": {"with_no_vacancy": {"distance_from_the_site_Å": 0.1, "neighbours": {"B": {"count": 5, "shortest_Å": 2.37, "mean_Å": 2.6}, "N": {"count": 4, "shortest_Å": 2.06, "mean_Å": 2.15}, "Ti": {"count": 6, "shortest_Å": 3.04, "mean_Å": 3.26}}, "charge_e": 2.16, "volume_Å³": 12.0, "moment_μB": 0.0}, "at_the_start": {"neighbours": {"B": {"count": 5, "shortest_Å": 2.39, "mean_Å": 2.57}, "N": {"count": 5, "shortest_Å": 2.11, "mean_Å": 2.28}, "Ti": {"count": 5, "shortest_Å": 3.19, "mean_Å": 3.31}}, "charge_e": 2.27, "volume_Å³": 12.1, "moment_μB": 0.0, "atoms_near": "N -0.71 0.82 -1.80; N -0.26 -1.96 -0.76; N -1.16 0.24 1.81; N 2.03 -0.11 0.91; B 2.14 1.08 0.03; B 0.58 0.31 -2.34; B -0.32 1.40 2.24; B 2.03 0.65 -1.60; B 1.12 2.47 0.24; N 0.05 2.46 1.28; Ti -1.39 -1.46 -2.47; Ti 1.55 -0.68 2.72; Ti -2.09 -1.42 2.02; Ti 1.59 -1.95 -2.22; N 0.57 -0.70 -3.39; Ti 0.33 2.71 -2.28; N 0.72 1.16 3.30; B -0.18 -3.28 -1.43"}, "at_the_top": {"neighbours": {"B": {"count": 4, "shortest_Å": 2.46, "mean_Å": 2.63}, "N": {"count": 4, "shortest_Å": 2.03, "mean_Å": 2.26}, "Ti": {"count": 6, "shortest_Å": 3.26, "mean_Å": 3.55}}, "charge_e": 2.3, "volume_Å³": 13.5, "moment_μB": 0.0, "atoms_near": "N 0.10 0.07 -2.03; N -0.39 -0.55 1.96; N 0.69 1.63 1.17; B 0.50 0.63 2.32; B 1.90 1.59 0.20; B 2.77 0.08 0.00; B 1.39 -0.56 -2.35; N -2.72 0.49 -0.58; N 0.50 -2.85 -0.85; Ti 1.23 1.88 -2.37; N 3.02 -0.99 0.90; B 2.85 -0.20 -1.67; Ti -1.21 -2.29 2.08; B -2.95 -0.19 -1.84; Ti -0.57 -2.38 -2.49; N 2.09 2.73 -0.76; N -2.44 -2.53 0.50; N 1.75 0.43 3.06"}, "moving_most_across_the_top": "the guest", "at_the_end": {"neighbours": {"B": {"count": 4, "shortest_Å": 2.69, "mean_Å": 2.83}, "N": {"count": 6, "shortest_Å": 2.12, "mean_Å": 2.25}, "Ti": {"count": 9, "shortest_Å": 3.08, "mean_Å": 3.47}}, "charge_e": 2.42, "volume_Å³": 11.2, "moment_μB": 0.0}, "jump_Å": 2.61, "neighbours_left_behind": 8, "other_atoms_that_moved_over_1_Å": [], "band": [[0.0, 0.0], [0.1, 0.1], [0.7, 1.24], [1.2, 2.18], [2.0, 0.84], [2.4, 0.02], [2.6, -0.36]], "moved_with_spin": false, "rise_in_the_cell's_pressure_from_start_to_top_GPa": 0.28, "estimated_change_at_a_relaxed_volume_eV": {"barrier": -0.02}}}, {"hop": 3, "cell": 2, "between_sites_of": "Ti", "barrier_eV": {"r²SCAN": 0.46, "PBEsol": 0.42, "RPBE": 0.48}, "end_over_start_eV": {"r²SCAN": -0.66, "PBEsol": -0.67, "RPBE": -0.67}, "substitution_energy_eV": {"r²SCAN": 0.25, "PBEsol": 0.23, "RPBE": 0.27}, "binding_to_the_vacancy_eV": {"r²SCAN": 0.4, "PBEsol": 0.41, "RPBE": 0.37}, "activation_over_the_host's_own_atom_eV": {"r²SCAN": -0.51, "PBEsol": -0.49, "RPBE": -0.47}, "barrier_of_the_host's_own_atom_eV": {"r²SCAN": 0.56, "PBEsol": 0.5, "RPBE": 0.58}, "vacancy's_formation_energy_with_no_guest_eV": {"r²SCAN": 2.94, "PBEsol": 3.47, "RPBE": 2.65}, "log10_of_the_hop's_rate_per_s": {"100 °C": {"r²SCAN": 6.7, "PBEsol": 7.2, "RPBE": 6.4, "spread": 0.8}, "400 °C": {"r²SCAN": 9.7, "PBEsol": 10.0, "RPBE": 9.6, "spread": 0.4}}, "in_r²SCAN": {"with_no_vacancy": {"distance_from_the_site_Å": 0.2, "neighbours": {"B": {"count": 3, "shortest_Å": 2.33, "mean_Å": 2.51}, "N": {"count": 6, "shortest_Å": 2.12, "mean_Å": 2.3}, "Ti": {"count": 9, "shortest_Å": 2.91, "mean_Å": 3.2}}, "charge_e": 2.09, "volume_Å³": 11.0, "moment_μB": 0.0}, "at_the_start": {"neighbours": {"B": {"count": 3, "shortest_Å": 2.43, "mean_Å": 2.52}, "N": {"count": 5, "shortest_Å": 2.04, "mean_Å": 2.19}, "Ti": {"count": 7, "shortest_Å": 2.91, "mean_Å": 3.24}}, "charge_e": 2.26, "volume_Å³": 11.1, "moment_μB": 0.0, "cell's_moment_μB": 0.8, "atoms_near": "N -1.45 -1.26 0.68; N 1.05 0.21 1.84; N 0.28 -0.22 -2.16; N 0.70 2.03 -0.65; N 2.05 -1.13 -0.14; B -0.22 2.37 0.51; B 2.24 -0.39 1.09; B -2.23 -0.17 1.34; Ti 1.38 -1.75 -1.87; N -2.31 1.36 -1.23; Ti -2.84 -0.56 -0.82; Ti 2.23 1.99 1.01; Ti -2.46 1.94 0.71; Ti 1.58 1.42 -2.42; N 0.17 -3.01 -1.12; N -1.98 0.53 2.58; Ti -0.89 2.87 -1.78; N 0.54 3.25 1.42"}, "at_the_top": {"neighbours": {"B": {"count": 3, "shortest_Å": 2.47, "mean_Å": 2.71}, "N": {"count": 6, "shortest_Å": 2.06, "mean_Å": 2.27}, "Ti": {"count": 6, "shortest_Å": 2.79, "mean_Å": 3.24}}, "charge_e": 2.39, "volume_Å³": 11.3, "moment_μB": 0.0, "atoms_near": "N 0.10 -1.52 -1.38; N -1.98 0.17 0.56; N 2.12 0.17 -0.50; N 0.86 1.53 1.39; N -0.08 1.17 -2.14; B 2.12 1.06 0.69; N 1.20 -1.31 1.94; Ti 1.45 0.00 -2.39; B 0.88 -2.56 -0.74; B -2.20 1.47 1.05; B 1.30 -2.57 1.12; Ti -2.88 0.99 -1.13; Ti -1.57 -2.62 -1.28; Ti 1.71 0.37 2.83; B -1.48 -2.85 0.97; Ti 3.07 -1.27 0.61; Ti -2.68 -1.24 1.68; B -0.04 -3.46 0.55"}, "moving_most_across_the_top": "the guest", "at_the_end": {"neighbours": {"B": {"count": 5, "shortest_Å": 2.54, "mean_Å": 2.58}, "N": {"count": 5, "shortest_Å": 2.09, "mean_Å": 2.2}, "Ti": {"count": 7, "shortest_Å": 3.05, "mean_Å": 3.25}}, "charge_e": 2.26, "volume_Å³": 11.1, "moment_μB": 0.0}, "jump_Å": 2.27, "neighbours_left_behind": 9, "other_atoms_that_moved_over_1_Å": [], "band": [[0.0, 0.0], [0.3, 0.15], [0.7, 0.1], [1.0, 0.09], [1.5, 0.45], [1.9, -0.09], [2.1, -0.52], [2.3, -0.65]], "moved_with_spin": false, "rise_in_the_cell's_pressure_from_start_to_top_GPa": -0.1, "estimated_change_at_a_relaxed_volume_eV": {"barrier": 0.0}}}, {"hop": 4, "cell": 3, "between_sites_of": "Ti", "barrier_eV": {"r²SCAN": 0.41, "PBEsol": 0.48, "RPBE": 0.46}, "end_over_start_eV": {"r²SCAN": -1.51, "PBEsol": -1.45, "RPBE": -1.48}, "substitution_energy_eV": {"r²SCAN": 0.8, "PBEsol": 0.79, "RPBE": 0.73}, "binding_to_the_vacancy_eV": {"r²SCAN": 0.28, "PBEsol": 0.27, "RPBE": 0.2}, "activation_over_the_host's_own_atom_eV": {"r²SCAN": -0.93, "PBEsol": -0.9, "RPBE": -0.78}, "barrier_of_the_host's_own_atom_eV": {"r²SCAN": 1.06, "PBEsol": 1.11, "RPBE": 1.04}, "vacancy's_formation_energy_with_no_guest_eV": {"PBEsol": 3.96, "RPBE": 3.14}, "log10_of_the_hop's_rate_per_s": {"100 °C": {"r²SCAN": 7.4, "PBEsol": 6.5, "RPBE": 6.7, "spread": 0.9}, "400 °C": {"r²SCAN": 10.1, "PBEsol": 9.6, "RPBE": 9.7, "spread": 0.5}}, "in_r²SCAN": {"with_no_vacancy": {"distance_from_the_site_Å": 0.0, "neighbours": {"B": {"count": 3, "shortest_Å": 2.44, "mean_Å": 2.47}, "N": {"count": 4, "shortest_Å": 2.06, "mean_Å": 2.11}, "Ti": {"count": 8, "shortest_Å": 2.81, "mean_Å": 3.15}}, "charge_e": 1.88, "volume_Å³": 11.5, "moment_μB": 0.0}, "at_the_start": {"neighbours": {"B": {"count": 2, "shortest_Å": 2.42, "mean_Å": 2.47}, "N": {"count": 4, "shortest_Å": 1.97, "mean_Å": 2.08}, "Ti": {"count": 6, "shortest_Å": 2.89, "mean_Å": 3.19}}, "charge_e": 2.09, "volume_Å³": 12.1, "moment_μB": 0.0, "atoms_near": "N -0.79 -0.04 -1.81; N -1.49 0.41 1.37; N 1.62 -1.31 -0.37; N 1.54 1.46 -0.35; B -1.34 -0.99 1.76; B 0.41 2.42 -0.57; Ti 1.05 -1.18 -2.42; Ti -1.60 2.30 1.06; Ti 3.00 0.12 -0.01; Ti 0.78 -2.84 0.86; B 1.54 -0.23 2.66; B -1.38 -0.72 -2.93; N 0.30 2.67 -2.02; N 0.09 3.32 0.59; N 2.64 0.54 2.05; Ti 1.99 2.46 1.31; N -0.83 -3.46 -0.24"}, "at_the_top": {"neighbours": {"B": {"count": 2, "shortest_Å": 2.26, "mean_Å": 2.64}, "N": {"count": 5, "shortest_Å": 2.04, "mean_Å": 2.23}, "Ti": {"count": 6, "shortest_Å": 2.94, "mean_Å": 3.25}}, "charge_e": 2.21, "volume_Å³": 11.9, "moment_μB": 0.0, "atoms_near": "N -0.80 0.64 -1.76; N 1.89 -0.85 -0.47; N -1.20 1.02 1.44; B -1.27 -0.38 1.84; N 1.58 1.78 -0.31; N -0.46 -2.41 -0.26; Ti 1.49 -0.67 -2.45; B 0.68 2.89 -0.59; Ti 1.42 -2.48 1.04; B -1.10 -0.18 -2.91; B 0.53 -2.87 -1.25; B 1.79 0.27 2.62; Ti 3.20 0.60 0.00; Ti -1.70 -2.48 1.29; Ti -1.37 2.86 1.11"}, "moving_most_across_the_top": "the guest", "at_the_end": {"neighbours": {"B": {"count": 3, "shortest_Å": 2.41, "mean_Å": 2.56}, "N": {"count": 5, "shortest_Å": 2.13, "mean_Å": 2.23}, "Ti": {"count": 9, "shortest_Å": 2.9, "mean_Å": 3.26}}, "charge_e": 2.14, "volume_Å³": 11.3, "moment_μB": 0.0}, "jump_Å": 2.51, "neighbours_left_behind": 6, "other_atoms_that_moved_over_1_Å": [], "band": [[0.0, 0.0], [0.2, 0.17], [0.6, 0.39], [0.9, 0.37], [1.1, 0.37], [1.7, 0.27], [2.0, -0.27], [2.4, -1.33], [2.5, -1.55]], "moved_with_spin": false, "rise_in_the_cell's_pressure_from_start_to_top_GPa": -0.6, "estimated_change_at_a_relaxed_volume_eV": {"barrier": 0.02}}}], "run_times": ["r²SCAN relaxations and elastic bands in our DFT code, for a hop into a vacancy, 4 runs (119 atoms): 24 to 37 s each on one H200.", "searches for lower electronic states, and single points in r²SCAN, PBEsol and RPBE, in our DFT code, 6 runs (119 to 120 atoms): 26 to 88 s each on one H200.", "a search for paths on the learned potential PET-MAD-S 1.6, 4 runs (119 atoms): 505 to 854 s each on 4 vCPUs (AMD EPYC, Intel Xeon).", "r²SCAN relaxations and elastic bands in our DFT code, for a hop into a vacancy, 4 runs (119 atoms): 24 to 32 s each on one H100.", "searches for lower electronic states, and single points in r²SCAN, PBEsol and RPBE, in our DFT code, 9 runs (119 to 120 atoms): 29 to 97 s each on one H100.", "r²SCAN relaxations in our DFT code, of a guest on the host's site, 4 runs (120 atoms): 109 to 169 s each on 8 vCPUs (AMD EPYC 9755, Intel Xeon).", "r²SCAN relaxation of an element's crystal in our DFT code, 2 runs (2 atoms): 12 to 15 s each on 8 vCPUs (AMD EPYC).", "PBEsol relaxation of an element's crystal in our DFT code, 2 runs (2 atoms): 8 to 10 s each on 8 vCPUs (AMD EPYC).", "RPBE relaxation of an element's crystal in our DFT code, 2 runs (2 atoms): 8 to 11 s each on 8 vCPUs (AMD EPYC)."]}